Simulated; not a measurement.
{"formula": "Ca2Cu3AlSi4", "space_group": "P-4m2", "property": "orbital make-up of the electronic states", "method": {"name": "r²SCAN, with Löwdin's projections of the states", "program": "our DFT code", "known_error": "In our tests on 61 crystals, our DFT code and VASP agreed within 0.05 eV on a centre and 1 point on a share nine times in ten, but another choice of orbitals often changes a share by 10 to 60% of itself, and typically moves a centre by 0.1 eV, or by 0.3 for an early metal's d and 0.7 for a metal's p."}, "notes": ["Our DFT code projects the states on free atoms' orbitals, made orthogonal by Löwdin's method, and our own script averages over energy, so counts and shares are approximate.", "A shell's centre is the mean energy of the middle 80% of its filled states, over all its element's atoms, and its marks are the means around their 10% and 90% points. Its count includes its share of the bonds, so a formally empty shell has one too.", "Energies are from the Fermi level, and states are counted down to −12 eV, or −17 for Al 3p and Si 3p. A shell may have gaps between its marks, so its centre is a mean and needn't be a level. Weight in a distant band can pull a mark far out, and the centre too.", "Densities of states are of both spins, and are converged to about 5%, except beside narrow peaks and in dips. Those at the Fermi level are averaged over about 0.1 eV, so beside a steep edge they take in its tail.", "The rest of the states lies in shells that aren't named, such as most elements' outer s, or in no orbital, as between the atoms. Most metals' empty p shells aren't projected on, so their neighbours' counts and shares take in part of that weight.", "The empty d shell of Ca is projected on for the shares, and not for the counts.", "The d shell of Ca is wide enough to take in part of the neighbours' states, so its weight at the Fermi level can be too high."], "values": {"filled_shells": {"Cu 3d": {"electrons_per_atom": 9.7, "centre_eV": -3.88, "lower_mark_eV": -4.9, "upper_mark_eV": -2.6}, "Al 3p": {"electrons_per_atom": 2.3, "centre_eV": -4.64, "lower_mark_eV": -9.0, "upper_mark_eV": -1.4}, "Si 3p": {"electrons_per_atom": 3.4, "centre_eV": -3.35, "lower_mark_eV": -7.0, "upper_mark_eV": -0.8}}, "states_at_the_fermi_level_per_eV_per_atom": 0.22, "mean_states_per_eV_per_atom_in_ranges_from_the_fermi_level": {"−1.5 to 0 eV": 0.34, "−0.3 to 0 eV": 0.22, "0 to 0.3 eV": 0.22, "0 to 1.5 eV": 0.19}, "shares_at_the_fermi_level_percent": {"Si 3p": 51, "Ca 3d": 15, "Cu 3d": 14, "Al 3p": 3, "the rest": 18}, "states_at_the_fermi_level_per_eV_per_atom_of_its_element": {"Ca 3d": 0.17, "Cu 3d": 0.1, "Al 3p": 0.062, "Si 3p": 0.29}}, "structure": {"cell": {"a": 3.949, "c": 10.561}, "sites": [["Ca", "2g", 0, 0.5, 0.2564], ["Cu", "1a", 0, 0, 0], ["Cu", "2g", 0, 0.5, 0.6318], ["Al", "1b", 0.5, 0.5, 0], ["Si", "1c", 0.5, 0.5, 0.5], ["Si", "1d", 0, 0, 0.5], ["Si", "2g", 0, 0.5, 0.8563]], "relaxed_in": "r²SCAN", "starting_structure": "a calculated one from the Alexandria database"}, "ground_state": {"method": "r²SCAN", "program": "our DFT code", "energy_above_hull_meV_per_atom": 10, "magnetic_order": "none"}, "notes_on_the_results": {"notes": ["Within 1.5 eV of the Fermi level the density of states, per eV and atom and averaged over about 0.1 eV, is highest (0.47) at the lower end of that range. Within 1.5 eV of the Fermi level it is lowest (0.070) at +1.05 eV."]}, "run_times": {"this_property": ["Our DFT code, r²SCAN single point with density of states, 2 runs (10 atoms, 324 k-points, 2,023-point k-mesh for the density of states): 18 to 20 s each on 16 vCPUs (AMD EPYC).", "Of these, the runs added for the analysis of the shells (methods run: r²SCAN) used 4.8 vCPU-minutes.", "Of these, the runs added for the analysis of the Fermi level (methods run: r²SCAN) used 5.3 vCPU-minutes.", "A calculation may also rest on runs that weren't added for it."]}}